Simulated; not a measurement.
{"formula": "Sc2TeSe2", "space_group": "Immm", "property": "relaxed structure and formation energy", "method": {"name": "r²SCAN+rVV10", "program": "dft", "known_error": "On compounds with a large volume per atom in our tests, it missed measured formation enthalpies by 0.06 eV per atom and volumes by 1.7% on average. Its competing phases and elements may have used any of our builds. Put on one zero, their energies agreed within 0.13 meV per atom in nine of ten, but about one magnetic run in fifty ended in another state."}, "notes": ["A learned potential took the relaxation's first steps, and DFT finished it. No distortion of lower symmetry was looked for, except any that an order of spins or orbitals brings, so the crystal may be unstable against one.", "The values with spin–orbit coupling rest on a further run, with no atom moved. All the others leave it out.", "The hull is built from a list of measured and predicted phases of these elements, in the same method. Most of those were relaxed by a learned potential and then loosely by DFT, which in a few left the potential's cell as it was.", "In our tests the cohesive energies of 22 transition metals missed by 0.4 eV per atom on average, and a compound carries its elements' errors in proportion.", "The formation energy is relative to hcp Sc (ferromagnetic in r²SCAN+rVV10, unlike the real metal; the moments lower that metal by about 40 meV per Sc atom), trigonal Te and trigonal Se.", "Our list of phases has no other structure of this formula, so none was compared.", "Without spin–orbit coupling, a narrow gap in r²SCAN+rVV10 of a compound of Sb, Te, Hg or Tl can be too wide as well as too narrow.", "With spin–orbit coupling a gap in r²SCAN+rVV10 is usually too narrow, so it needn't be nearer the real one than the gap without."], "structure": {"cell": {"a": 3.96, "b": 5.354, "c": 12.522}, "sites": [["Sc", "4i", 0, 0, 0.1687], ["Te", "2b", 0, 0.5, 0.5], ["Se", "4j", 0.5, 0, 0.3142]], "relaxed_in": "r²SCAN+rVV10", "before_relaxation": {"source": "a calculated one, made by putting other elements into a structure from the Materials Project or the Crystallography Open Database and relaxing it with the learned potential PET-OMat", "space_group": "Immm", "cell": {"a": 3.988, "b": 5.399, "c": 12.627}, "sites": [["Sc", "4i", 0, 0, 0.1689], ["Te", "2b", 0, 0.5, 0.5], ["Se", "4j", 0.5, 0, 0.314]]}}, "values": {"formation_energy_eV_per_atom": -1.765, "energy_above_hull_meV_per_atom": 33, "cohesive_energy_eV_per_atom": 5.03, "band_gap_eV": 0.9, "gap_is_direct": false, "least_direct_gap_eV": 1.5, "density_g_per_cm3": 4.7, "volume_Å3_per_atom": 26.55, "magnetic_order": "none", "formation_energy_with_spin_orbit_eV_per_atom": -1.761, "band_gap_with_spin_orbit_eV": 0.75, "least_direct_gap_with_spin_orbit_eV": 1.37, "dimensions_of_bonding": 3, "is_polar": false, "nearest_neighbours_Å": {"Sc–Se": 2.69, "Sc–Te": 2.9}, "neighbours": {"Sc": "4 Se at 2.69 Å and 2 Te at 2.90 Å [ScSe₄Te₂ octahedron, angles 86 to 95°]", "Te": "4 Sc at 2.90 Å", "Se": "4 Sc at 2.69 Å"}, "shortest_distances_of_other_pairs_Å": {"Sc–Sc": 3.9}, "lowest_mixture_of_other_formulas": [{"formula": "Sc2Se3", "space_group": "Fddd", "share_of_atoms": 0.667, "formation_energy_eV_per_atom": -1.976, "structure_is_from": "the Materials Project"}, {"formula": "Sc2Te3", "space_group": "Fddd", "share_of_atoms": 0.333, "formation_energy_eV_per_atom": -1.442, "structure_is_from": "the Materials Project"}], "energy_above_that_mixture_meV_per_atom": 33}, "notes_on_the_results": {"notes": ["Through its 2 Te and 4 Se, Sc shares edges with 7 Sc, and corners with 4 Sc (Sc–Se/Te–Sc 171 to 180°).", "The relaxed crystal is itself among the listed phases, one from Alexandria.", "No moments survive from a start with parallel spins.", "The band gap is indirect, from Γ to a point near k = (0.31, 0, 1). The least direct gap lies at the zone-boundary point k = (0, 0.5, 0.5). Here k is in the reciprocal axes of the conventional cell."]}, "run_times": {"relaxation_and_ground_state": ["The learned potential PET-MAD, first guess at the structure, which DFT may not use (5 atoms): 13 s on 4 vCPUs (AMD EPYC).", "r²SCAN+rVV10 single point, 4 runs (5 atoms): from 6 s (96 k-points) to 11 s (384 k-points) on 4 vCPUs (Intel Xeon), summing to 35 s.", "r²SCAN+rVV10 relaxation (5 atoms, 144 k-points, 6 steps): 14 s on 4 vCPUs (Intel Xeon).", "r²SCAN+rVV10 single point with band energies, 2 runs (5 atoms, 200 k-points): 9 s (bands at 28 k-points) and 17 s (bands at 176 k-points) on 4 vCPUs (Intel Xeon).", "r²SCAN+rVV10+SOC single point with band energies (5 atoms, 96 k-points, bands at 9 k-points): 9 s on 4 vCPUs (AMD EPYC).", "r²SCAN+rVV10+SOC single point with band energies (5 atoms, 96 k-points, with a search for the band edges over many further k-points): 6 s on 16 vCPUs (AMD EPYC).", "Together these used 8.1 vCPU-minutes."]}}